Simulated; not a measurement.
{"formula": "C6H4Cl2CuN2", "space_group": "P2_1/c", "property": "electric field gradients and quadrupole couplings", "method": {"name": "r²SCAN+rVV10", "program": "dft", "known_error": "In our tests on 74 crystals, none a known magnet or with a U, 83 quadrupole couplings lay typically 10% from the measured ones, but small ones can be far off, and in four salts with nearly degenerate d orbitals Fe's Mössbauer splittings were mostly 1.6 to 3 times too large."}, "notes": ["The gradients are for atoms at rest. Vzz is the tensor's principal value of largest size. A coupling is the size of eQVzz/h, for the isotope's tabulated quadrupole moment Q (Stone, IAEA, INDC(NDS)-0833, 2021). A site's number counts its element's sites in the structure's order.", "The gradients are those of the magnetic state, whose order, uneven filling of the orbitals or slight distortion can give a site a gradient or an asymmetry that the structure's symmetry forbids. Where it makes a site's atoms differ, the largest is given. An NQR line leaves out the hyperfine field of that order, which would split it.", "Our tests had no ²H, and no ¹⁴N in a molecule. Where water or a CH₃, NH₃ or NH₄ group turns, a measured coupling is an average, and can be far smaller.", "The remaining notes are on the crystal's structure and ground state.", "r²SCAN binds monovalent Cu in halides too weakly against divalent Cu and the metal, by 0.3 to 0.5 eV for each Cu atom in our tests against measurement. So it makes the real CuCl, CuBr and CuI unstable, and halides with less Cu too stable.", "Without a U, the gap in r²SCAN+rVV10 of a compound with moments on an open d shell can be several times too narrow.", "r²SCAN+rVV10 can choose the wrong magnetic order, or give one to a crystal that really has none."], "caution": "Some of these results are doubtful; see the notes after them.", "values": {"sites": {"Cu": {"Vzz_1e21_V_per_m2": -13.7, "asymmetry": 0.2, "Vzz_axis": "at 86° to its shortest bond (to N)", "isotope": "63Cu", "quadrupole_coupling_size_MHz": 72.7, "highest_NQR_line_MHz": 36.6}, "C1": {"Vzz_1e21_V_per_m2": -3.37, "asymmetry": 0.07}, "C2": {"Vzz_1e21_V_per_m2": -1.98, "asymmetry": 0.29}, "C3": {"Vzz_1e21_V_per_m2": 3.27, "asymmetry": 0.88}, "C4": {"Vzz_1e21_V_per_m2": 4.17, "asymmetry": 0.26}, "C5": {"Vzz_1e21_V_per_m2": 3.5, "asymmetry": 0.22}, "C6": {"Vzz_1e21_V_per_m2": 3.32, "asymmetry": 0.94}, "N1": {"Vzz_1e21_V_per_m2": -8.5, "asymmetry": 0.09, "isotope": "14N", "quadrupole_coupling_size_MHz": 4.2, "highest_NQR_line_MHz": 3.25}, "N2": {"Vzz_1e21_V_per_m2": -5.51, "asymmetry": 0.13, "isotope": "14N", "quadrupole_coupling_size_MHz": 2.72, "highest_NQR_line_MHz": 2.13}, "H1": {"Vzz_1e21_V_per_m2": 2.65, "asymmetry": 0.09, "isotope": "2H", "quadrupole_coupling_size_MHz": 0.183, "highest_NQR_line_MHz": 0.142}, "H2": {"Vzz_1e21_V_per_m2": 2.74, "asymmetry": 0.05, "isotope": "2H", "quadrupole_coupling_size_MHz": 0.189, "highest_NQR_line_MHz": 0.144}, "H3": {"Vzz_1e21_V_per_m2": 2.77, "asymmetry": 0.05, "isotope": "2H", "quadrupole_coupling_size_MHz": 0.191, "highest_NQR_line_MHz": 0.146}, "H4": {"Vzz_1e21_V_per_m2": 2.79, "asymmetry": 0.07, "isotope": "2H", "quadrupole_coupling_size_MHz": 0.193, "highest_NQR_line_MHz": 0.148}, "Cl1": {"Vzz_1e21_V_per_m2": -10.1, "asymmetry": 0.32, "isotope": "35Cl", "quadrupole_coupling_size_MHz": 19.9, "highest_NQR_line_MHz": 10.1}, "Cl2": {"Vzz_1e21_V_per_m2": 12.3, "asymmetry": 0.63, "isotope": "35Cl", "quadrupole_coupling_size_MHz": 24.4, "highest_NQR_line_MHz": 13.0}}}, "structure": {"cell": {"a": 3.703, "b": 13.764, "c": 15.523, "beta": 97.34}, "sites": [["Cu", "4e", 0.1583, 0.1161, 0.4959], ["C", "4e", 0.0341, 0.5233, 0.626], ["C", "4e", 0.0514, 0.1211, 0.8546], ["C", "4e", 0.0654, 0.192, 0.9195], ["C", "4e", 0.1139, 0.1475, 0.7708], ["C", "4e", 0.1835, 0.2559, 0.2545], ["C", "4e", 0.1834, 0.1892, 0.3211], ["N", "4e", 0.1111, 0.0561, 0.112], ["N", "4e", 0.1272, 0.2151, 0.4018], ["H", "4e", 0.0266, 0.1739, 0.9856], ["H", "4e", 0.1045, 0.0938, 0.7195], ["H", "4e", 0.2324, 0.2317, 0.1907], ["H", "4e", 0.2288, 0.1127, 0.3108], ["Cl", "4e", 0.2348, 0.5139, 0.0906], ["Cl", "4e", 0.3653, 0.6952, 0.93]], "relaxed_in": "r²SCAN+rVV10", "starting_structure": "a measured one from the Crystallography Open Database"}, "ground_state": {"method": "r²SCAN+rVV10", "program": "dft", "energy_above_hull_meV_per_atom": 283, "magnetic_order": "antiferromagnetic"}, "notes_on_the_results": {"notes": ["By Löwdin's projections, Cu's d orbitals hold 9.40 electrons, and dxy + dx²−y² − (dxz + dyz)/2 − dz² is −0.54, with z along the axis of Vzz. These counts move charge from anions to cations, so they compare only between sites with like neighbours, and to about 0.03 electron. A positive imbalance makes Vzz more positive, but uneven p orbitals, which aren't counted, often outweigh it.", "Where the asymmetry is near 1, Vzz's sign and axis say little."]}, "run_times": {"this_property": ["r²SCAN+rVV10 single point with electric field gradients (120 atoms, 36 k-points, spin-polarised): 5.9 min on 16 vCPUs (AMD EPYC).", "r²SCAN+rVV10 single point (120 atoms, 36 k-points, spin-polarised): 6.9 min on 16 vCPUs (AMD EPYC).", "Together these used 3.4 vCPU-hours."]}}